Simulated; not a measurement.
{"material": "HfO2 with Sc on 6.25% of the cation sites and F on 3.12% of the anion sites, stress-free", "series": ["Fluorite oxides with 2 Sc on cation sites and 2 F on anion sites, in a cell of 32 formula units, stress-free: the host changes", "HfO2 with 2 X on cation sites and 2 F on anion sites, in a cell of 32 formula units, stress-free: the element X changes", "HfO2 with n Sc on cation sites and n F on anion sites, in a cell of 32 formula units, stress-free: the number n changes", "HfO2 with 2 Sc on cation sites and 2 X on anion sites, in a cell of 32 formula units, stress-free: the element X changes"], "method": "Plane-wave PAW DFT in our DFT code, with static nuclei, in a neutral periodic cell of 32 formula units, Hf30Sc2O62F2. Structures were searched with the learned potential PET-MAD, which also proposed the steps, and relaxed on r²SCAN+rVV10's forces at the k-point (¼, ¼, ¼). Values in r²SCAN, PBEsol and LDA are each relaxed again in that functional, on its own lattice, and HSE06's are single points on the r²SCAN+rVV10 structures. Energies, gaps and charges are taken on four k-points that include Γ, after a search for lower electronic states, which also tries spin in the main method, and in the others if the gap is narrow. A gap is between the last filled and the first empty level there, a defect's included. The smooth cutoff is centred at 570 eV, or 510 eV in HSE06. The cell's edges are free and its angles held. The polar phase's long axis is a, its polar and spacer layers alternate along b, and its polar axis is c. Space groups are those of the pure oxides. The starting state was tested for a plateau by relaxing its atoms further, towards 0.001 eV/Å, and then its cell if they moved, and any fall of over 0.5 meV per formula unit was kept. The reversed states and any minimum on a route weren't tested so. The cations are in one fixed quasi-random arrangement. Coordinations are Hoppe's effective ones, with their weighted bond lengths. The dopants' and vacancies' sites aren't searched again in the reversed state, so it can differ in energy. Uniform reversal is a climbing elastic band on which the rows of anions along c are held in step, as is the ions' net shift along a and b. The atoms are otherwise free. A barrier is its top over the starting state. That top wasn't tested for a second unstable direction, so a lower way may lie beside it. The polarisation is half the charge that a reversal moves along c, by Berry phases. Those phases, and the images' and the reversed state's energies, are at (¼, ¼, ¼). The steepest slope is the field along c at which the band's own path would run downhill throughout. Nothing is relaxed in a field, so it only estimates the intrinsic coercive field. Real films switch by nuclei and moving walls, at lower fields. The free path holds no atoms, and its barrier depends on the cell's size. It was searched with PET-MAD, on which its way between the saddles rests. The other methods have only the saddle that is highest in the main one.", "known_errors": ["The checks against measurements give mean differences, for r²SCAN+rVV10 unless another method is named. Our marks were set beforehand. A value's is in brackets, and changes between compositions or stresses have to be within 50% of their size, with 80% going the right way.", "The polarisation by the tetragonal route, against spontaneous ones inferred from Y-doped HfO2 films: 12% off on 3 values (mark 20%). This met our marks.", "That polarisation, against √3 times the remanent one of (111) HfO2 films with Ce, Y or Zr: 2.1 times as large on 5 values (mark 20%); the changes are 46% off; 2 of 2 go the right way. This missed our marks. A remanent value counts only the part of a film that is polar and switches.", "The steepest slope of a uniform reversal's energy against its polarisation, on the route where it's least, against the coercive fields along c of (111) HfO2 films with Ce, Y or Zr: 7.7 times as large on 5 values (mark 50%). This missed our marks. Films switch by nuclei and moving walls.", "Barriers have no measured values. Other dopants weren't checked, nor the effects of vacancies or strain.", "VASP's r²SCAN+rVV10 differs by 4% on 22 barriers (of 74 meV per formula unit on average).", "In undoped crystals, on 24 barriers (of 106 meV per formula unit on average), the differences from the RPA are 5% for r²SCAN+rVV10, 7% for r²SCAN, 5% for PBEsol, 9% for LDA and 12% for HSE06.", "The free path is searched twice, the second time harder, and the lower sound one is kept. ", "Our DFT code warns that the Berry phases' mesh is coarse, but 2×2×4 k-points changed 15 polarisations by 0.3% at most.", "Another quasi-random arrangement of the dopants changed 48 uniform barriers by 11% on average, and 37 meV per formula unit at most."], "starting_state": {"r²SCAN+rVV10": {"a_b_c_A": [5.229, 5.018, 5.049], "volume_per_cation_site_A3": 33.12, "by_element": {"Sc": {"coordination": 6.9, "bond_A": 2.147, "bader_charge_e": 2.14}, "Hf": {"coordination": 6.8, "bond_A": 2.13, "bader_charge_e": 2.73}, "O": {"coordination": 3.4, "bond_A": 2.128, "bader_charge_e": -1.36}, "F": {"coordination": 2.9, "bond_A": 2.205, "bader_charge_e": -0.82}}, "mean_anion_shifts_from_fluorite_A": {"tetragonal_along_a": 0.35, "polar_along_c": 0.284, "antipolar_along_c": 0.287}}, "gap_eV": {"r²SCAN+rVV10": 4.88, "HSE06": 6.09}}, "uniform_reversal": {"by the tetragonal structure": {"motion": "The threefold oxygens go back through their fluorite sites, and the same layers end polar.", "barrier_meV_per_formula_unit": {"r²SCAN+rVV10": 88.1, "r²SCAN": 87.3, "PBEsol": 81.8, "LDA": 79.6, "HSE06": 83.1}, "polarisation_uC_per_cm2": {"r²SCAN+rVV10": 51.2, "r²SCAN": 49.6, "PBEsol": 51.7, "LDA": 54.0}, "steepest_slope_as_a_field_there_and_back_MV_per_cm": {"r²SCAN+rVV10": [19.7, 18.0], "r²SCAN": [19.0, 17.0], "PBEsol": [19.0, 17.0], "LDA": [18.8, 17.2]}, "reversed_state's_energy_meV_per_formula_unit": {"r²SCAN+rVV10": 6.9, "r²SCAN": 6.9, "PBEsol": 6.4, "LDA": 6.6}, "r²SCAN+rVV10": {"band": "It began as a straight one by the undistorted tetragonal structure, since a band by way of the relaxed tetragonal minimum was higher.", "anions'_mean_travel_against_the_cations_A": 0.565, "effective_charge_of_an_anion_over_that_travel_e": -1.88, "images": {"charge_switched_uC_per_cm2": [0.0, 6.8, 13.3, 20.4, 28.4, 38.4, 50.1, 62.7, 73.1, 81.8, 89.1, 95.8, 102.4], "energy_meV_per_formula_unit": [0.0, 9.6, 33.0, 60.7, 81.4, 88.0, 86.3, 86.9, 82.3, 64.6, 39.1, 16.5, 6.9], "largest_force_left_eV_per_A": 0.03}}, "top": {"r²SCAN+rVV10": {"a_b_c_A": [5.19, 5.051, 5.053], "volume_per_cation_site_A3": 33.12, "by_element": {"Sc": {"coordination": 6.3, "bond_A": 2.134, "bader_charge_e": 2.14}, "Hf": {"coordination": 6.4, "bond_A": 2.129, "bader_charge_e": 2.74}, "O": {"coordination": 3.2, "bond_A": 2.128, "bader_charge_e": -1.37}, "F": {"coordination": 2.8, "bond_A": 2.202, "bader_charge_e": -0.82}}, "mean_anion_shifts_from_fluorite_A": {"tetragonal_along_a": 0.28, "polar_along_c": 0.064, "antipolar_along_c": 0.043}}, "gap_eV": {"r²SCAN+rVV10": 5.17, "HSE06": 6.34}}}, "with the layers changing roles": {"motion": "The spacer layers turn polar as the polar ones turn into spacers. Halfway is the Pbcn structure, or the tetragonal one where the antipolar shift vanishes.", "barrier_meV_per_formula_unit": {"r²SCAN+rVV10": 104.0, "r²SCAN": 78.2, "PBEsol": 99.8, "LDA": 143.3, "HSE06": 61.9}, "HSE06_along_the_band": {"about": "The r²SCAN+rVV10 top is image 9, where the start is 0. HSE06 was run on each inner image whose r²SCAN+rVV10 energy over the start is positive and exceeds 80% of HSE06's at that top, and its highest counts as its top. Its own path wasn't relaxed.", "energy_by_image_meV_per_formula_unit": {"2": 35.4, "3": 52.2, "4": 49.2, "5": 24.4, "6": 5.1, "7": 22.2, "8": 45.4, "9": 61.5, "10": 61.9, "11": 40.2}}, "another_way": "In r²SCAN+rVV10 this band keeps an antipolar shift halfway, as the Pbcn structure does. A second band to the same state, begun by the tetragonal structure, has a barrier of 97.7 meV per formula unit. So this route's other values aren't for the lowest way to that state.", "polarisation_uC_per_cm2": {"r²SCAN+rVV10": 51.8, "r²SCAN": 50.0, "PBEsol": 52.2, "LDA": 54.7}, "steepest_slope_as_a_field_there_and_back_MV_per_cm": {"r²SCAN+rVV10": [18.3, 13.9], "r²SCAN": [18.5, 17.7], "PBEsol": [17.5, 12.9], "LDA": [23.2, 17.5]}, "reversed_state's_energy_meV_per_formula_unit": {"r²SCAN+rVV10": 34.2, "r²SCAN": 33.6, "PBEsol": 34.4, "LDA": 35.8}, "antipolar_shift_near_halfway_A": {"r²SCAN+rVV10": 0.4, "r²SCAN": 0.37, "PBEsol": 0.4, "LDA": 0.39}, "r²SCAN+rVV10": {"anions'_mean_travel_against_the_cations_A": 0.561, "effective_charge_of_an_anion_over_that_travel_e": -1.91, "images": {"charge_switched_uC_per_cm2": [0.0, 10.2, 21.1, 30.6, 38.5, 47.0, 52.1, 55.8, 61.3, 67.6, 80.0, 93.1, 103.5], "energy_meV_per_formula_unit": [0.0, 17.4, 57.0, 86.5, 95.4, 85.2, 75.4, 84.3, 98.2, 104.1, 87.0, 50.2, 34.2], "largest_force_left_eV_per_A": 0.04}}, "top": {"r²SCAN+rVV10": {"a_b_c_A": [5.493, 4.999, 5.117], "volume_per_cation_site_A3": 35.13, "by_element": {"Sc": {"coordination": 5.9, "bond_A": 2.096, "bader_charge_e": 2.15}, "Hf": {"coordination": 5.8, "bond_A": 2.085, "bader_charge_e": 2.74}, "O": {"coordination": 2.9, "bond_A": 2.084, "bader_charge_e": -1.37}, "F": {"coordination": 2.8, "bond_A": 2.191, "bader_charge_e": -0.82}}, "mean_anion_shifts_from_fluorite_A": {"tetragonal_along_a": 0.475, "polar_along_c": -0.093, "antipolar_along_c": 0.309}}, "gap_eV": {"r²SCAN+rVV10": 5.52, "HSE06": 6.72}}}, "across the cation planes": {"motion": "The threefold oxygens go on through a plane of cations, by the Pbcm structure. That moves charge the opposite way to the other two routes.", "barrier_meV_per_formula_unit": {"r²SCAN+rVV10": 158.1, "r²SCAN": 170.4, "PBEsol": 159.7, "LDA": 157.3, "HSE06": 187.0}, "polarisation_uC_per_cm2": {"r²SCAN+rVV10": 66.4, "r²SCAN": 67.5, "PBEsol": 66.1, "LDA": 65.8}, "steepest_slope_as_a_field_there_and_back_MV_per_cm": {"r²SCAN+rVV10": [17.0, 17.0], "r²SCAN": [17.8, 17.7], "PBEsol": [17.2, 17.2], "LDA": [17.9, 17.8]}, "reversed_state's_energy_meV_per_formula_unit": {"r²SCAN+rVV10": 0.0, "r²SCAN": 0.0, "PBEsol": 0.0, "LDA": 0.0}, "r²SCAN+rVV10": {"anions'_mean_travel_against_the_cations_A": 0.696, "effective_charge_of_an_anion_over_that_travel_e": -1.97, "images": {"charge_switched_uC_per_cm2": [0.0, 8.2, 19.5, 34.2, 50.1, 66.4, 82.7, 98.7, 113.4, 124.7, 132.9], "energy_meV_per_formula_unit": [0.0, 10.5, 44.8, 95.8, 140.5, 158.1, 140.3, 95.4, 44.3, 10.3, 0.0], "largest_force_left_eV_per_A": 0.04}}, "top": {"r²SCAN+rVV10": {"a_b_c_A": [5.258, 4.971, 4.955], "volume_per_cation_site_A3": 32.38, "by_element": {"Sc": {"coordination": 6.0, "bond_A": 2.099, "bader_charge_e": 2.13}, "Hf": {"coordination": 6.1, "bond_A": 2.111, "bader_charge_e": 2.72}, "O": {"coordination": 3.1, "bond_A": 2.097, "bader_charge_e": -1.36}, "F": {"coordination": 2.1, "bond_A": 2.133, "bader_charge_e": -0.82}}, "mean_anion_shifts_from_fluorite_A": {"tetragonal_along_a": 0.366, "polar_along_c": 0.619, "antipolar_along_c": 0.619}}, "gap_eV": {"r²SCAN+rVV10": 4.83, "HSE06": 5.85}}}}, "easiest_uniform_route": {"r²SCAN+rVV10": "by the tetragonal structure", "r²SCAN": "with the layers changing roles", "PBEsol": "by the tetragonal structure", "LDA": "by the tetragonal structure", "HSE06": "with the layers changing roles", "note": "r²SCAN+rVV10 counts the second band with the layers changing roles. The other methods have only the first bands."}, "lowest_free_path_found": {"search": "PET-MAD relaxed 14 paths, towards 3 reversed states. The one that was kept, by its r²SCAN+rVV10 top, began as the route across the cation planes, taken by single rows of oxygen. It has 6 high summits in PET-MAD, of which r²SCAN+rVV10 refined 2. No path began from the second, lower band with the layers changing roles, which might have led to a lower one.", "barrier_meV_per_formula_unit": {"r²SCAN+rVV10": 51.0, "r²SCAN": 55.9, "PBEsol": 50.7, "LDA": 49.9, "HSE06": 61.4}, "PET-MAD": {"deepest_well_on_the_way_under_both_polar_states_meV_per_formula_unit": 12}, "r²SCAN+rVV10": {"barrier_eV_per_cell": 1.63, "barrier_over_the_lowest_uniform_one": 0.58, "rows_of_oxygen_at_the_top": {"under a fifth of the way": 1, "on their way": 3, "over four fifths of the way": 4}}, "top": {"r²SCAN+rVV10": {"a_b_c_A": [5.218, 4.985, 5.048], "volume_per_cation_site_A3": 32.83, "by_element": {"Sc": {"coordination": 6.8, "bond_A": 2.143, "bader_charge_e": 2.14}, "Hf": {"coordination": 6.7, "bond_A": 2.128, "bader_charge_e": 2.73}, "O": {"coordination": 3.4, "bond_A": 2.125, "bader_charge_e": -1.36}, "F": {"coordination": 2.5, "bond_A": 2.175, "bader_charge_e": -0.82}}, "mean_anion_shifts_from_fluorite_A": {"tetragonal_along_a": 0.328, "polar_along_c": 0.787, "antipolar_along_c": 0.784}}, "gap_eV": {"r²SCAN+rVV10": 4.86, "HSE06": 6.04}}}, "changes": {"from": "HfO2, stress-free", "the barrier to uniform reversal by the tetragonal structure, in meV per formula unit": {"r²SCAN+rVV10": 2.5, "r²SCAN": 2.7, "PBEsol": 2.0, "LDA": 0.7, "HSE06": 2.9, "methods_agree_on_the_sign": "too close to tell"}, "the barrier to uniform reversal with the layers changing roles, in meV per formula unit": {"r²SCAN+rVV10": 11.2, "r²SCAN": 12.7, "PBEsol": 9.5, "LDA": 8.7, "methods_agree_on_the_sign": "yes"}, "the barrier to uniform reversal across the cation planes, in meV per formula unit": {"r²SCAN+rVV10": -9.6, "r²SCAN": -11.6, "PBEsol": -10.8, "LDA": -8.9, "HSE06": -13.1, "methods_agree_on_the_sign": "yes"}, "the barrier on the lowest free path found, in meV per formula unit": {"r²SCAN": -9.5, "PBEsol": -9.3, "LDA": -9.8, "methods_agree_on_the_sign": "yes"}, "the polarisation that reverses by the tetragonal structure, in μC/cm²": {"r²SCAN+rVV10": -2.7, "r²SCAN": -2.6, "PBEsol": -2.7, "LDA": -2.9, "methods_agree_on_the_sign": "yes"}, "the polarisation that reverses across the cation planes, in μC/cm²": {"r²SCAN+rVV10": -1.8, "r²SCAN": -1.8, "PBEsol": -1.6, "LDA": -1.6, "methods_agree_on_the_sign": "yes"}}, "r²SCAN+rVV10_structure_at_the_top_by_the_tetragonal_structure": {"cell_A": [[10.379, 0.0, 0.0], [0.0, 10.102, 0.0], [0.0, 0.0, 10.107]], "fractional_positions": {"Sc": "0.0126 0.0103 0.0260; 0.2360 0.5118 0.2709", "Hf": "0.0048 0.0044 0.5122; 0.9956 0.2512 0.2623; 0.9964 0.2506 0.7675; 0.0039 0.5032 0.0169; 0.0027 0.4996 0.5102; 0.9970 0.7497 0.2587; 0.0035 0.7441 0.7589; 0.2476 0.0011 0.2633; 0.2442 0.0005 0.7617; 0.2500 0.2399 0.0047; 0.2513 0.2513 0.5107; 0.2444 0.5017 0.7647; 0.2557 0.7490 0.0158; 0.2539 0.7504 0.5122; 0.5058 0.0005 0.0164; 0.5007 0.9994 0.5161; 0.5013 0.2433 0.2722; 0.4963 0.2506 0.7636; 0.5037 0.5048 0.0109; 0.4981 0.4989 0.5129; 0.4956 0.7445 0.2657; 0.4982 0.7482 0.7607; 0.7512 0.9976 0.2646; 0.7466 0.0082 0.7614; 0.7514 0.2466 0.0138; 0.7548 0.2486 0.5151; 0.7440 0.4983 0.2682; 0.7497 0.5038 0.7664; 0.7469 0.7464 0.0219; 0.7559 0.7498 0.5168", "O": "0.1501 0.1327 0.1436; 0.1011 0.1337 0.3914; 0.1482 0.1323 0.6411; 0.1063 0.1317 0.8920; 0.0908 0.3834 0.1494; 0.1492 0.3852 0.4032; 0.0926 0.3866 0.6528; 0.1536 0.3801 0.8994; 0.1425 0.6347 0.1397; 0.0998 0.6354 0.3938; 0.1495 0.6351 0.6443; 0.1017 0.6253 0.8898; 0.1014 0.8846 0.1548; 0.1576 0.8887 0.4045; 0.0953 0.8851 0.6498; 0.1595 0.8762 0.8960; 0.3999 0.1289 0.1388; 0.3523 0.1208 0.3917; 0.3989 0.1217 0.6415; 0.3528 0.1137 0.8906; 0.4013 0.3665 0.3968; 0.3441 0.3693 0.6492; 0.4029 0.3632 0.9059; 0.3968 0.6201 0.1404; 0.3515 0.6229 0.3932; 0.3986 0.6202 0.6420; 0.3518 0.6175 0.8920; 0.3504 0.8731 0.1476; 0.4050 0.8687 0.3982; 0.3482 0.8695 0.6487; 0.4140 0.8634 0.9021; 0.6501 0.1241 0.1418; 0.6033 0.1218 0.3917; 0.6467 0.1332 0.6415; 0.6008 0.1319 0.8917; 0.5830 0.3787 0.1496; 0.6497 0.3733 0.3976; 0.5938 0.3853 0.6511; 0.6544 0.3853 0.9010; 0.6453 0.6231 0.1413; 0.6001 0.6227 0.3904; 0.6504 0.6321 0.6428; 0.6023 0.6330 0.8922; 0.5990 0.8741 0.1476; 0.6556 0.8758 0.3980; 0.5975 0.8844 0.6505; 0.6681 0.8880 0.9031; 0.8978 0.1223 0.1438; 0.8513 0.1189 0.3939; 0.8986 0.1217 0.6417; 0.8522 0.1260 0.8884; 0.8387 0.3671 0.1505; 0.8992 0.3692 0.3984; 0.8437 0.3688 0.6499; 0.9022 0.3766 0.8980; 0.8936 0.6193 0.1417; 0.8492 0.6196 0.3922; 0.9014 0.6195 0.6404; 0.8517 0.6358 0.8879; 0.8497 0.8668 0.1464; 0.9062 0.8689 0.3993; 0.8469 0.8666 0.6567", "F": "0.3328 0.3704 0.1495; 0.9169 0.8763 0.8988"}}, "run_times": ["tighter r²SCAN+rVV10 relaxations of the phases in our DFT code, 15 runs (96 atoms): 47 to 330 s each on 8 vCPUs (AMD EPYC, Intel Xeon).", "one route's r²SCAN+rVV10 relaxations and elastic bands in our DFT code, with starts and steps from PET-MAD, 5 runs (96 atoms): 547 to 2,038 s each on 8 vCPUs (AMD EPYC, Intel Xeon).", "a search for paths with PET-MAD, and its r²SCAN+rVV10 saddles in our DFT code, 2 runs (96 atoms): 1,615 to 2,486 s each on 16 vCPUs (AMD EPYC, Intel Xeon).", "r²SCAN+rVV10 single points in our DFT code, with a search for lower electronic states and Bader charges (96 atoms): 1,387 s on 8 vCPUs (AMD EPYC).", "the phases, bands and saddle relaxed again in r²SCAN, in our DFT code, with steps from PET-MAD (96 atoms): 1,618 s on 8 vCPUs (AMD EPYC).", "tighter r²SCAN relaxations of the phases in our DFT code (96 atoms): 516 s on 8 vCPUs (Intel Xeon).", "r²SCAN single points in our DFT code, with a search for lower electronic states (96 atoms): 1,017 s on 8 vCPUs (AMD EPYC).", "the phases, bands and saddle relaxed again in PBEsol, in our DFT code, with steps from PET-MAD (96 atoms): 2,180 s on 8 vCPUs (AMD EPYC).", "tighter PBEsol relaxations of the phases in our DFT code (96 atoms): 380 s on 8 vCPUs (Intel Xeon).", "PBEsol single points in our DFT code, with a search for lower electronic states (96 atoms): 334 s on 8 vCPUs (AMD EPYC).", "the phases, bands and saddle relaxed again in LDA, in our DFT code, with steps from PET-MAD (96 atoms): 2,456 s on 8 vCPUs (AMD EPYC).", "tighter LDA relaxations of the phases in our DFT code (96 atoms): 220 s on 8 vCPUs (AMD EPYC).", "LDA single points in our DFT code, with a search for lower electronic states (96 atoms): 246 s on 8 vCPUs (AMD EPYC).", "HSE06 single points in our DFT code, with a search for lower electronic states (96 atoms): 2,840 s on 16 vCPUs (AMD EPYC).", "r²SCAN+rVV10 single points in our DFT code, with a search for lower electronic states and Berry phases (96 atoms): 7,153 s on 8 vCPUs (Intel Xeon).", "r²SCAN single points in our DFT code, with a search for lower electronic states and Berry phases (96 atoms): 3,638 s on 8 vCPUs (Intel Xeon).", "PBEsol single points in our DFT code, with a search for lower electronic states and Berry phases (96 atoms): 975 s on 8 vCPUs (Intel Xeon).", "LDA single points in our DFT code, with a search for lower electronic states and Berry phases (96 atoms): 1,399 s on 8 vCPUs (Intel Xeon).", "r²SCAN+rVV10 single points in our DFT code, with a search for lower electronic states, 3 runs (96 atoms): 330 to 556 s each on 8 vCPUs (AMD EPYC, Intel Xeon).", "HSE06 single points in our DFT code, with a search for lower electronic states (96 atoms): 93 s on one H100."]}